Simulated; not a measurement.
{"formula": "Tb3GaO6", "space_group": "Cmc2_1", "property": "surface energy and band edges", "of": {"face": "(2 2 1)", "terminations": ["2 O, with O at 0.26 Å beneath it as cut", "O, with O at 0.30 Å and O at 0.51 Å beneath it as cut"]}, "method": {"name": "r²SCAN on a slab", "program": "our DFT code"}, "notes": ["The cut breaks 15.2 Tb–O (2.21 to 2.58 Å) and 1.1 Ga–O (1.87 Å) bonds per nm², for the two new faces together.", "The slab's two sides differ, so its energy and stress are their means, and any pair of numbers is in the order of the terminations.", "The slab is bare and stoichiometric. A learned potential (PET-OMat) chose its cut.", "The remaining notes are on the crystal's structure and ground state.", "Tb is calculated as trivalent, with its 4f electrons held in the core, so their moment and levels are left out. Its PAW file is pslibrary's, regenerated with an added f projector that was set by agreement with VASP.", "Tb's filled 4f level can really lie above the anions' bands, and narrow the gap greatly.", "The gap in r²SCAN is usually too narrow, unless a real 4f level lies inside it."], "caution": "Some of these results are doubtful; see the notes after them.", "structure": {"cell": {"a": 8.885, "b": 11.135, "c": 5.429}, "sites": [["Tb", "4a", 0, 0.1026, 0], ["Tb", "8b", 0.1929, 0.3946, 0.0473], ["Ga", "4a", 0, 0.3071, 0.5786], ["O", "4a", 0, 0.2841, 0.2439], ["O", "4a", 0, 0.4606, 0.7187], ["O", "8b", 0.1573, 0.237, 0.7549], ["O", "8b", 0.1601, 0.0158, 0.2747]], "relaxed_in": "r²SCAN", "starting_structure": "a measured one from the Crystallography Open Database", "slab": {"atoms": 120, "thickness_A": 17.6, "surface_cell": {"a": 7.12, "b": 12.99, "gamma": 83.0}}}, "values": {"mean_surface_energy_J_per_m2": null, "ionisation_energy_eV": null, "electron_affinity_eV": null}, "ground_state": {"method": "r²SCAN", "program": "our DFT code", "energy_above_hull_meV_per_atom": 0, "magnetic_order_without_4f_moments": "none"}, "notes_on_the_results": {"notes": ["As cut, the slab has an electric field inside, from a polar cut or from charge that passes between its sides, and it wasn't relaxed. Another termination of this face needn't have one. Such a field tilts a slab's levels, and makes its energy depend on its thickness. So its figures are unreliable, and none is given as a value."], "on_the_method": {"known_error": "None applies, since it gives no value."}}, "run_times": {"this_property": ["The learned potential PET-OMat, first guess at the structure, which DFT may not use (20 atoms): 9 s on 4 vCPUs (Intel Xeon).", "The learned potential PET-OMat, screening and relaxations of candidate slabs, 4 runs (at most 128 atoms): from 80 s (1 face) to 8.0 min (13 faces) on 16 vCPUs, summing to 17 min.", "Our DFT code, r²SCAN relaxation in a fixed cell (40 atoms, 9 k-points, cell with vacuum, 5 steps): 52 s on 4 vCPUs (Intel Xeon 6975P-C).", "Our DFT code, r²SCAN relaxation in a fixed cell, 7 runs (cell with vacuum): from 18 s (40 atoms, 6 k-points, 6 steps) to 18 min (200 atoms, 15 k-points, 6 steps) on 16 vCPUs, summing to 32 min.", "Our DFT code, r²SCAN single point, 9 runs: from 13 s (20 atoms, 60 k-points) to 69 s (40 atoms, 12 k-points, cell with vacuum) on 4 vCPUs, summing to 4.5 min.", "Our DFT code, r²SCAN single point, 14 runs: from 14 s (40 atoms, 36 k-points) to 16 min (200 atoms, 28 k-points, cell with vacuum) on 16 vCPUs (AMD EPYC), summing to 61 min.", "Our DFT code, r²SCAN single point with band energies, 3 runs (cell with vacuum): from 54 s (60 atoms, 12 k-points, bands at 22 k-points) to 20 min (200 atoms, 28 k-points, bands at 17 k-points) on 16 vCPUs (AMD EPYC), summing to 22 min.", "Our DFT code, r²SCAN single point with band energies (20 atoms, 36 k-points, bands at 1 k-point): 14 s on 4 vCPUs (AMD EPYC).", "Our DFT code, HSE06 single point with band energies (20 atoms, 36 k-points, bands at 1 k-point): 1.7 min on 16 vCPUs (AMD EPYC).", "Our DFT code, HSE06 single point, 2 runs (40 atoms, 6 k-points, cell with vacuum): 9.1 to 9.2 min each on 16 vCPUs.", "Our DFT code, HSE06 single point (120 atoms, 6 k-points, cell with vacuum): 4.5 h on 32 vCPUs (Intel Xeon).", "Together these used 185 vCPU-hours.", "These runs were for 6 cuts of its faces together."]}}